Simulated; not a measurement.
{"formula": "SnSe", "space_group": "R3m", "property": "second-order optical susceptibility", "method": {"name": "r²SCAN perturbation theory to third order, for the electrons at low frequency with the ions held, on the structure from r²SCAN+rVV10", "program": "The DFT code, with our own scripts for the figures over directions", "known_error": "The error of these figures isn't known, since our tests against measurement counted no such run."}, "notes": ["The response has local fields but no excitons, and keeps r²SCAN's own gap, which is about 0.5 eV on its k-mesh, though a mesh can miss the band edges.", "Where a cation has a lone pair, as Pb, Bi and Sn can, r²SCAN can greatly overstate the polar distortion, as it did in PbTiO₃ and Sn₂P₂S₆.", "The remaining notes are on the crystal's structure and ground state.", "With spin–orbit coupling a gap in r²SCAN+rVV10 is usually too narrow, so it needn't be nearer the real one than the gap without."], "caution": "Some of these results are doubtful; see the notes after them.", "structure": {"cell": {"a": 4.224, "c": 10.494}, "sites": [["Sn", "3a", 0, 0, 0], ["Se", "3a", 0, 0, 0.4836]], "relaxed_in": "r²SCAN+rVV10", "starting_structure": "a calculated one from the Alexandria database"}, "values": {"powder_d_pm_per_V": null, "largest_d_with_pump_and_harmonic_polarised_alike_pm_per_V": null}, "ground_state": {"method": "r²SCAN+rVV10", "program": "dft", "energy_above_hull_meV_per_atom": 40, "magnetic_order": "none"}, "notes_on_the_results": {"notes": ["This run failed a check, so its figures are only in these notes, as calculated, and aren't given as values. In r²SCAN+rVV10 the gap is only 0.17 eV, under our limit of 0.3 eV, below which a response of third order may be far off. In r²SCAN+rVV10 the least direct gap is only 0.17 eV, under our limit of 0.7 eV, below which a response of third order depends strongly on the gap, and may not be converged.", "d = χ⁽²⁾/2 in pm/V, with x along a and z along c: d₃₁ = −18036, d₃₃ = +8937, d₂₂ = −7156, and symmetry gives the rest.", "Kurtz and Perry's root mean square over orientations, as for a powder, is 17658 pm/V. With the pump and its harmonic polarised alike, d reaches 23836 pm/V, at θ = 61° from z and φ = −30° from x.", "The electrons' refractive index at low frequency is 7.000 for light polarised across c and 7.122 along it. Miller's ratio, the powder's d over the cube of the mean susceptibility of 48.6, is 0.154 pm/V. The run bounds its own numerical error at 21.8 pm/V in an entry of d.", "Spin–orbit coupling, which this response leaves out, closes the crystal's calculated gap, and if it closes the real one these values don't hold.", "The remaining notes are on the crystal's structure and ground state.", "The crystal lies 40 meV per atom above another structure of this formula, one from the Materials Project in space group Pnma.", "In r²SCAN+rVV10, a gap as narrow as this crystal's is often half the real one, or less."]}, "run_times": {"this_property": ["r²SCAN DFPT Raman tensors and χ⁽²⁾ with their ground state (2 atoms, 6×6×6 k-mesh, 14×14×14 k-mesh for the density and further k-points of its own for the field's response): 4.3 min on 16 vCPUs (Intel Xeon)."]}}